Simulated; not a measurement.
{"formula": "Ba4GdMn3O12", "space_group": "R-3m", "property": "Mössbauer parameters", "of": {"nucleus": "155Gd"}, "method": {"name": "r²SCAN", "program": "dft", "known_error": "In our tests its isomer shifts missed 17 measured ones by 0.02 mm/s on average, of a range of 0.7."}, "notes": ["The parameters are for atoms at rest. Velocities are for the γ ray of 86.5 keV. They are calculated without the U, on the structure and in the magnetic order that r²SCAN+U gave. The coupling is eQVzz, for the ground level's tabulated quadrupole moment Q of +1270 mb (Stone, IAEA, INDC(NDS)-0833, 2021).", "The isomer shift is against a source in SmPd₃, from the density at the nucleus by a straight line that is fitted to the measured shifts of 17 sites. Thirteen of those sites are in closely related silicides, and none is in an oxide. In our tests on three metals, Vzz was 0.4 to 1.6 times the measured one.", "Spin–orbit coupling is left out, which can move the gradients at and beside Gd. In our tests it moved some heavy elements' by next to nothing, and Bi's in Bi₂Se₃ by over half.", "The gradients are those of the magnetic state, whose order, uneven filling of the orbitals or slight distortion can give a site a gradient or an asymmetry that the structure's symmetry forbids.", "The remaining notes are on the crystal's structure and ground state.", "r²SCAN+U can choose the wrong magnetic order, or give one to a crystal that really has none."], "caution": "The crystal's structure or ground state is in some doubt; see the notes after the results.", "values": {"sites": {"Gd": {"isomer_shift_mm_per_s": 0.36, "quadrupole_coupling_mm_per_s": -0.47, "Vzz_1e21_V_per_m2": -1.06, "asymmetry": 0, "Vzz_axis": "along c"}}}, "structure": {"cell": {"a": 5.822, "c": 28.651}, "sites": [["Ba", "6c", 0, 0, 0.1304], ["Ba", "6c", 0, 0, 0.2821], ["Gd", "3a", 0, 0, 0], ["Mn", "3b", 0, 0, 0.5], ["Mn", "6c", 0, 0, 0.4118], ["O", "18h", 0.1461, 0.8539, 0.4582], ["O", "18h", 0.1551, 0.8449, 0.6211]], "relaxed_in": "r²SCAN+U (U = 1.7 eV on Mn)", "starting_structure": "a guess, made by putting other elements into another crystal's structure, and relaxing or resizing it with learned potentials"}, "ground_state": {"method": "r²SCAN+U", "program": "dft", "energy_above_hull_meV_per_atom": 15, "magnetic_order": "ferrimagnetic", "kind_of_order_is_decided_in_this_method": false}, "notes_on_the_results": {"notes": ["No hyperfine field is given, since in our tests at Eu and Gd its contact part was 3 to 8 times the whole measured field.", "The remaining notes are on the crystal's structure and ground state.", "The magnetic order is undecided, since the lowest states are too close to rank with confidence.", "The electrons with a U may settle in several states, and this is the lowest that a search found in this cell.", "The ground state's Fermi level lies about 0.3 eV below a gap of about 2.5 eV, with 1 hole between them for every 20 atoms. A functional without exact exchange, or a high symmetry, can spread out a carrier that the real crystal traps.", "The crystal comes out as a metal with its U, which suits insulators: a U favours moments, and an order of charges or orbitals that would open a gap can be missed."]}, "run_times": {"this_property": ["r²SCAN single point (20 atoms, 32 k-points, spin-polarised): 71 s on 4 vCPUs (Intel Xeon).", "r²SCAN single point (20 atoms, 392 k-points, spin-polarised): 88 s on 16 vCPUs (Intel Xeon).", "r²SCAN single point with electric field gradients, 2 runs (20 atoms, spin-polarised): 22 s (392 k-points) and 1.9 min (864 k-points) on 16 vCPUs.", "Together these used 64 vCPU-minutes."]}}